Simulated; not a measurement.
{"formula": "Sc2Rh2GaAl3", "space_group": "Cm", "property": "optical response and colour of a metal", "method": {"name": "r²SCAN", "program": "dft", "known_error": "In our tests on 21 metals, its reflectance near 633 nm missed the measured one by 4 percentage points in the median, but by 19 to 28 in copper, TiN and AuAl₂, and in an earlier test by 38 in VN."}, "notes": ["The spectrum is that of independent particles, without local fields or spin–orbit coupling. The free electrons' damping isn't calculated, but taken as 0.1 eV. The transitions between bands are smeared by 0.1 eV, and their lifetimes, which would smooth peaks and dips, are left out.", "A reflectance is a flat surface's at normal incidence, and the colour is that of its mirror reflection in daylight. They and ε are means over polarisations. The film is free-standing and has that mean ε, and the sunlight is AM1.5G. The sphere is far smaller than the wavelength, and a value for a range is a mean over photon energy. The dip is the lowest clear local minimum from 390 to 750 nm, and its place is only rough.", "The lowest plasmon is taken as the first energy at which ε₁ rises through zero with an ε₂ under 2, or under 5 if that zero is sharp. The strongest peak of energy loss can lie far higher. Over 8 eV ε₁ often grazes zero, so the plasmon can be many eV wide, and another zero could have counted. Its energy hasn't been tested against measurement."], "structure": {"cell": {"a": 9.492, "b": 4.145, "c": 6.86, "beta": 90.31}, "sites": [["Sc", "2a", 0, 0, 0], ["Sc", "2a", 0.142, 0, 0.5053], ["Rh", "2a", 0.2777, 0, 0.0007], ["Rh", "2a", 0.8602, 0, 0.5033], ["Ga", "2a", 0.4351, 0, 0.7025], ["Al", "2a", 0.4241, 0, 0.3074], ["Al", "2a", 0.7148, 0, 0.2008], ["Al", "2a", 0.7139, 0, 0.8061]], "relaxed_in": "r²SCAN", "starting_structure": "a calculated one from the Open Quantum Materials Database"}, "values": {"unscreened_plasma_energy_of_free_electrons_eV": 4.54, "least_unscreened_plasma_energy_over_polarisations_eV": 4.35, "polarisation_of_plasmon_and_onset": "none, as they are those of the mean ε", "lowest_plasmon_eV": 15.62, "interband_onset_eV": null, "reflectance_percent": {"450 nm": 46, "550 nm": 51, "633 nm": 56, "650 nm": 57}, "permittivity_at_633_nm": {"ε1": -3.5, "ε2": 15}, "dip_in_reflectance": {"wavelength_nm": 480, "reflectance_percent": 45}, "interband_ε2": {"0.5 eV": 58, "0.75 eV": 46, "1 eV": 28, "1.25 eV": 25, "1.5 eV": 22, "2 eV": 15, "3 eV": 13, "5 eV": 8.2}, "plasmonic_quality_−ε1/ε2_at_633_nm": 0.23, "colour_CIELAB": {"L*": 77, "a*": 3, "b*": 5, "C*": 6}, "sunlight_absorbed_by_an_opaque_piece_percent": 40, "daylight_through_a_10_nm_film_percent": 31, "width_of_hyperbolic_range_eV": 0.0, "absorption_of_a_small_sphere_in_water_um2_per_um3": {"400 to 700 nm": 19, "700 to 1350 nm": 5.7}, "mean_interband_ε2_from_800_to_2500_nm": 34}, "ground_state": {"method": "r²SCAN", "program": "dft", "energy_above_hull_meV_per_atom": 74, "magnetic_order": "none"}, "notes_on_the_results": {"notes": ["The free electrons' plasma energy is 4.54 eV (4.8 along b, 4.5 at 31° from a and 4.3 at 32° from c). The mean ε₁ first rises through zero at 2.47 eV, but with an ε₂ of 13 that is too damped to count as a plasmon. The lowest zero that is sharp, or has little loss, is the plasmon at 15.62 eV.", "The mean ε₂ of the transitions between bands is already over 1 at 0.3 eV, the lowest energy that is looked at, so no onset is given. A clear window, in which it stays under 1 just above the plasmon, is looked for only where the plasmon lies under 5 eV.", "At 633 nm, by axis, ε is −8.1 + 12i along b, −3.1 + 15i nearly perpendicular to the ab plane and 0.66 + 19i at 4° from a. Depending on the polarisation, the reflectance runs from 52 to 63%, a contrast of 10 points by the unrounded values.", "The absorption of a small sphere of it in water has no strong, clear peak between 0.5 and 5 eV, but rises to 62 μm² per μm³ by 5 eV. The sphere's plasmon needs ε₁ near −3.5 and a small ε₂.", "From 2.27 eV to 4.75 eV, ε₁ is negative for one polarisation and positive for another, and that is the widest of several such stretches. But to count as hyperbolic it has to be larger in size than ε₂ in both, and no such range is 0.05 eV wide. Within that stretch it comes nearest at 3.86 eV, where ε is −2.2 + 9.5i nearly perpendicular to the ab plane and 2.0 + 8.4i along b."]}, "run_times": {"this_property": ["r²SCAN single point with independent-particle optics (8 atoms, 480 k-points, 240-point k-mesh for the optics, 102 bands, k·p interpolation between the k-points): 1.7 min on 4 vCPUs (AMD EPYC)."]}}